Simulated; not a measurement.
{"formula": "NiZnSb", "space_group": "F-43m", "property": "surface energy and work function", "of": {"face": "(1 1 1)", "terminations": ["Zn, with Ni at 0.85 Å beneath it as cut", "Sb, with Ni at 0.85 Å beneath it as cut"]}, "method": {"name": "r²SCAN on a slab", "program": "dft", "known_error": "In our r²SCAN tests, work functions were 0.2 eV too low on average and up to 0.7 (37 faces of 16 crystals), and five elements' mean surface energies within 21% of measurement; compounds' are untested."}, "notes": ["The slab has no spin, so any moment that Ni would take up at the face is left out.", "The surface stress is rough: in our test on one face of a metal, it went from 0.8 to 1.9 N/m with the mesh and the thickness.", "The cut breaks 20.0 Zn–Sb (2.94 Å), 6.7 Ni–Sb (2.55 Å) and 6.7 Ni–Zn (2.55 Å) bonds per nm², for the two new faces together.", "The slab's two sides differ, so its energy and stress are their means, and any pair of numbers is in the order of the terminations.", "The slab is bare and stoichiometric. A learned potential (PET-OMat) chose its cut and starting positions, from which r²SCAN relaxed it, with its middle held. A reconstruction may have been missed, and no other thickness was tried.", "The values leave out spin–orbit coupling."], "structure": {"cell": {"a": 5.882}, "sites": [["Ni", "4a", 0, 0, 0], ["Zn", "4c", 0.25, 0.25, 0.25], ["Sb", "4d", 0.75, 0.75, 0.75]], "relaxed_in": "r²SCAN", "starting_structure": "a calculated one from the Materials Project", "slab": {"atoms": 15, "thickness_A": 17.0, "surface_cell": {"a": 4.16, "b": 4.16, "gamma": 120.0}}}, "values": {"mean_surface_energy_J_per_m2": 0.97, "work_function_eV": [4.06, 4.75], "mean_tensile_surface_stress_averaged_over_directions_N_per_m": -0.3, "outer_atoms_move_out_from_slab_middle_A": [{"Zn": -0.31}, {"Sb": -0.04}]}, "ground_state": {"method": "r²SCAN", "program": "dft", "energy_above_hull_meV_per_atom": 0, "magnetic_order": "none"}, "run_times": {"this_property": ["The learned potential PET-OMat, first guess at the structure, which DFT may not use (3 atoms): 13 s on 4 vCPUs (AMD EPYC).", "The learned potential PET-OMat, screening and relaxations of candidate slabs, 3 runs (at most 112 atoms): from 34 s (1 face) to 71 s (7 faces) on 16 vCPUs, summing to 2.6 min.", "r²SCAN relaxation in a fixed cell, 2 runs (cell with vacuum, 4 steps): 52 s (15 atoms, 81 k-points) and 1.9 min (30 atoms, 49 k-points) on 4 vCPUs (Intel Xeon 6975P-C).", "r²SCAN relaxation in a fixed cell, 3 runs (cell with vacuum, 4 steps): from 20 s (15 atoms, 81 k-points) to 1.9 min (48 atoms, 36 k-points) on 16 vCPUs (AMD EPYC), summing to 3.0 min.", "r²SCAN single point, 6 runs: from 28 s (3 atoms, 3,380 k-points) to 2.0 min (30 atoms, 100 k-points, cell with vacuum) on 4 vCPUs, summing to 6.6 min.", "r²SCAN single point, 4 runs: from 17 s (15 atoms, 169 k-points, cell with vacuum) to 3.5 min (48 atoms, 65 k-points, cell with vacuum) on 16 vCPUs (AMD EPYC), summing to 5.2 min.", "Together these used 3.5 vCPU-hours.", "These runs were for 5 cuts of its faces together."]}}